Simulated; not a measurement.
{"formula": "PdGa", "space_group": "P2_13", "property": "the elastic constants, and the bulk, shear and Young's moduli, in HSE06", "method": {"name": "small strains in HSE06, starting from the crystal as relaxed in HSE06", "program": "dft", "run_in": "HSE06", "as_run": ["The DFT code strained the relaxed crystal in HSE06. Its stresses are corrected for a coarse k-mesh by runs of r²SCAN. r²SCAN has next to no gap there, so that correction is rough."], "in_general": "The crystal is relaxed in HSE06, with D3 dispersion if its ground state is in HSE06+D3 or has layers, chains or molecules, and strained slightly along each independent direction, in its magnetic order. Each cell's atoms are relaxed on a coarse k-mesh, and r²SCAN's change of stress on a fine one corrects for that, except in magnetic, correlated or nearly gapless insulators. The moduli are Hill's means at 0 K. The DFT code relaxes the crystal and each strained cell's atoms, and gives the stresses. Our own scripts combine them and fit the constants."}, "caution": "Some of these results are doubtful; see the notes after them.", "structure": {"cell": {"a": 4.911}, "sites": [["Pd", "4a", 0.3595, 0.3595, 0.3595], ["Ga", "4a", 0.6579, 0.6579, 0.6579]], "relaxed_in": "HSE06", "starting_structure": "a measured one from the Crystallography Open Database"}, "values": {"bulk_modulus_in_HSE06_in_GPa": 143, "shear_modulus_in_HSE06_in_GPa": 57, "Young's_modulus_in_HSE06_in_GPa": 152}, "notes_on_the_results": {"notes": ["The DFT code strained the relaxed crystal in HSE06. Its stresses are corrected for a coarse k-mesh by runs of r²SCAN. r²SCAN has next to no gap there, so that correction is rough.", "Elastic constants in GPa (atoms relaxed under strains of about 2%): C₁₁ = 225, C₁₂ = 102, C₄₄ = 54.6.", "A polycrystal, by Hill's mean: bulk modulus 143 GPa, shear modulus 57.3 GPa, Young's modulus 152 GPa, Poisson's ratio 0.32.", "With 128 k-points on the coarse mesh in place of 125, the bulk and shear moduli are 143 and 59.4 GPa, and single strains' stiffnesses move by up to 6%.", "Held at the hybrid's lattice and not its own, and with its atoms relaxed, r²SCAN gives a bulk modulus of 145 GPa and a shear modulus of 55.7 GPa."], "on_the_method": {"caveats": ["With 128 k-points on the coarse mesh in place of 125, the bulk and shear moduli are 143 and 59.4 GPa, and single strains' stiffnesses move by up to 6%."]}}, "run_times": {"this_calculation": ["r²SCAN relaxation in a fixed cell for the elastic constants, 3 runs (8 atoms, 14×14×14 k-mesh): from 34 s (3 steps) to 7.0 min (4 steps) on 16 vCPUs, summing to 12 min.", "HSE06 relaxation in a fixed cell for the elastic constants, 2 runs (8 atoms, 5×5×5 k-mesh, 3 steps): 1.9 to 2.2 min each on 16 vCPUs (AMD EPYC).", "r²SCAN single point for the elastic constants, 4 runs (8 atoms): from 8 s (5×5×5 k-mesh) to 10 s (128 k-points) on 4 vCPUs (AMD EPYC), summing to 36 s.", "r²SCAN single point for the elastic constants, 2 runs (8 atoms, 14×14×14 k-mesh): 40 to 44 s each on 16 vCPUs (AMD EPYC).", "HSE06 single point for the elastic constants, 2 runs (8 atoms, 128 k-points): 1.9 to 2.0 min each on 16 vCPUs (Intel Xeon).", "Together these used 5.8 vCPU-hours."]}}